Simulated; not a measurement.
{"formula": "GdAl", "space_group": "Cmcm", "property": "surface energy and work function", "of": {"face": "(0 0 1)", "termination": "half a plane of Al, with Gd2Al at 1.40 Å beneath it as cut"}, "method": {"name": "r²SCAN on a slab", "program": "dft", "known_error": "In our r²SCAN tests on four faces of Fe and Ni, work functions were 0.25 to 1.0 eV too low, and Fe's mean surface energy matched measurement; other magnets' are untested."}, "notes": ["The slab was started in the crystal's magnetic order, and no other was tried at the face.", "The surface stress is rough: in our test on one face of a metal, it went from 0.8 to 1.9 N/m with the mesh and the thickness.", "The moments are sizes, for each element's outermost atoms, however deep those lie. Each is within a sphere whose radius is about 0.4 of its atom's shortest bond, so a change in that bond at the face changes the value by that alone.", "The cut leaves half of one plane on each side, and a face that ends in a whole plane can have very different values.", "The slab is bare and stoichiometric. A learned potential (PET-OMat, with Tb for Gd) chose its cut and starting positions, from which r²SCAN relaxed it. A reconstruction may have been missed, and no other thickness was tried.", "The remaining notes are on the crystal's structure and ground state.", "r²SCAN can choose the wrong magnetic order in a metal."], "values": {"surface_energy_J_per_m2": 1.19, "work_function_eV": 3.72, "tensile_surface_stress_averaged_over_directions_N_per_m": 0.3, "outer_atoms_move_out_from_slab_middle_A": {"Al": -0.24}, "moment_within_spheres_of_topmost_atoms_μB": {"Gd": 7.32}, "their_moment_within_spheres_in_the_crystal_μB": {"Gd": 7.31}}, "structure": {"cell": {"a": 9.095, "b": 7.504, "c": 5.607}, "sites": [["Gd", "8g", 0.1833, 0.3473, 0.25], ["Al", "4a", 0, 0, 0], ["Al", "4c", 0, 0.6945, 0.25]], "relaxed_in": "r²SCAN", "starting_structure": "a calculated one from the Materials Project", "slab": {"atoms": 32, "thickness_A": 11.2, "surface_cell": {"a": 7.5, "b": 9.09, "gamma": 90.0}}}, "ground_state": {"method": "r²SCAN", "program": "dft", "energy_above_hull_meV_per_atom": 30, "magnetic_order": "antiferromagnetic"}, "notes_on_the_results": {"notes": ["The cut breaks 23.4 Gd–Al (3.28 to 3.40 Å), 11.7 Gd–Gd (3.39 to 3.62 Å) and 5.9 Al–Al (2.69 to 2.80 Å) bonds per nm², for the two new faces together.", "Another cut of this face gives 1.21 J/m², as the mean of its two sides.", "The remaining notes are on the crystal's structure and ground state.", "Another structure of this formula, in space group Cmcm too but with its atoms arranged differently, lies 8 meV per atom below the crystal."]}, "run_times": {"this_property": ["The learned potential PET-OMat, first guess at the structure, which DFT may not use (16 atoms): 16 s on 4 vCPUs (AMD EPYC).", "The learned potential PET-OMat, screening and relaxations of candidate slabs, 4 runs: from 60 s (at most 96 atoms, 1 face) to 4.2 min (at most 96 atoms, 13 faces) on 16 vCPUs (AMD EPYC), summing to 8.4 min.", "r²SCAN relaxation in a fixed cell, 5 runs (32 atoms, spin-polarised, cell with vacuum): from 89 s (20 k-points, 5 steps) to 6.3 min (28 k-points, 5 steps) on 16 vCPUs (Intel Xeon), summing to 17 min.", "r²SCAN single point, 8 runs (spin-polarised): from 41 s (16 atoms, 600 k-points) to 4.5 min (32 atoms, 48 k-points, cell with vacuum) on 16 vCPUs, summing to 17 min.", "Together these used 11 vCPU-hours.", "These runs were for 5 cuts of its faces together."]}}